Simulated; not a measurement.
{"formula": "BaMn2Sb2", "space_group": "I4/mmm", "property": "relaxed structure and ground state", "method": {"name": "rVV10", "program": "VASP 6.6.1", "in_general": "The crystal is relaxed with density functional theory in VASP, a plane-wave PAW code, using rVV10, a nonlocal van der Waals functional, with spin. DFT starts from a learned potential's guess (PET-MAD or PET-OMat) where that lies near the starting structure, and from the starting structure too where the guess goes far. A few collinear magnetic orders are tried wherever a moment survives, and the relaxation keeps the starting symmetry unless such an order lowers it. All this is at 0 K, for perfectly ordered crystals, without zero-point energy, spin–orbit coupling or a Hubbard U. VASP gives the energies, forces and stresses, and our own optimiser moves the atoms and the cell, with the stress corrected for the finite cutoff.", "caveats": ["This functional's exchange is a GGA's, which makes a magnetic insulator's gap far too narrow, or closes it. In our test rev-vdW-DF2 gave NiCl₂ 1.0 eV, where HSE06 gave 4.2."]}, "notes": ["This functional's exchange is a GGA's, which makes a magnetic insulator's gap far too narrow, or closes it. In our test rev-vdW-DF2 gave NiCl₂ 1.0 eV, where HSE06 gave 4.2."], "values": {"volume_Å3_per_atom": 27.29, "density_g_per_cm3": 5.97, "formation_energy_eV_per_atom": -0.343, "band_gap_eV": 0.14, "least_direct_gap_eV": 0.31, "magnetic_order": "antiferromagnetic", "net_spin_moment_μB_per_formula_unit": 0.0, "largest_atomic_spin_moment_μB": 3.62}, "structure": {"cell": {"a": 4.367, "c": 14.309}, "sites": [["Ba", "2a", 0, 0, 0], ["Mn", "4d", 0, 0.5, 0.25], ["Sb", "4e", 0, 0, 0.3629]], "relaxed_in": "rVV10", "starting_structure": "a calculated one from the Materials Project", "before_relaxation": {"space_group": "I4/mmm", "cell": {"a": 4.53, "c": 12.944}, "sites": [["Ba", "2a", 0, 0, 0], ["Mn", "4d", 0, 0.5, 0.25], ["Sb", "4e", 0, 0, 0.3638]]}}, "notes_on_the_results": {"notes": ["Relaxed BaMn₂Sb₂: space group I4/mmm, 5 atoms in the primitive cell, 27.29 Å³ per atom, 5.97 g/cm³", "Neighbours: Ba has 8 Sb at 3.66 Å. Mn has 4 Sb at 2.72 Å and 4 Mn at 3.09 Å. Sb has 4 Mn at 2.72 Å and 4 Ba at 3.66 Å. The shortest Sb–Sb distance is 3.92 Å.", "Formation energy: −0.343 eV per atom, from bcc Ba (space group Im-3m), antiferromagnetic γ-Mn (space group I4/mmm, not its usual form) and rhombohedral Sb (space group R-3m).", "Magnetism: antiferromagnetic, with no net moment. Spins are opposed in all of the Mn–Mn pairs at 3.09 Å and in none at 4.37 Å. The spins form alternating (101) layers, 2.1 Å apart. The moments within atomic spheres, whose radii are about 0.4 of each atom's shortest bond and so grow with it, are Mn ±3.62 μB.", "This is the lowest state found from 18 collinear starts. On one structure close to the final one, rougher runs with fewer k-points give the states these energies in meV per Mn, by the share of Mn–Mn pairs that are opposed: this order (all at 3.09 Å and all at 7.15 Å), −313; all at 3.09 Å and none at 7.15 Å, −291; half at 3.09 Å and none at 7.15 Å, −197; half at 3.09 Å and half at 7.15 Å, −162; parallel, 0. With each relaxed and with the full k-points, this state lies 290 meV per Mn below parallel spins. The list leaves out further states, from −1.5 up.", "Band gap (rVV10): 0.14 eV, indirect, from Γ to a point near k = (0, 0, 0.54). At their nearest, the two edges' k-points lie 0.24 Å⁻¹ apart. The least direct gap is 0.31 eV, at a point near k = (0, 0, 0.54). Here k is in the reciprocal axes of the conventional cell."]}, "run_times": {"this_calculation": ["VASP, rVV10 single point, 26 runs (spin-polarised): from 31 s (5 atoms, 32 k-points, light settings) to 6.7 min (10 atoms, 144 k-points, light settings) on 16 vCPUs, summing to 65 min.", "The learned potential PET-OMat, finite-difference Hessian to precondition DFT's relaxation, 5 runs (5 atoms): 9 to 13 s each on 4 vCPUs (AMD EPYC), summing to 52 s.", "VASP, rVV10 relaxation, 5 runs (5 atoms, spin-polarised): from 2.0 min (64 k-points, 3 steps) to 5.1 min (147 k-points, 5 steps) on 16 vCPUs, summing to 19 min.", "VASP, rVV10 single point with band energies (5 atoms, 147 k-points, bands at 107 k-points, spin-polarised): 4.2 min on 16 vCPUs (Intel Xeon).", "Together these used 24 vCPU-hours."]}}